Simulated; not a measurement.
{"formula": "SrInAlS4", "space_group": "Cmcm", "property": "Bader charges", "method": {"name": "r²SCAN+rVV10, with Bader's analysis of the density", "program": "our DFT code", "known_error": "In our tests on over 100 crystals, our DFT code's and VASP's mean charges of an element differed by 0.01 e in the median, and by about 0.3 e at most, in perchlorates, where our DFT code's match a calculation with all the electrons."}, "notes": ["Sites are numbered by element in the order of the structure's list, and are given only where an element's atoms differ by 0.05 e or more.", "A Bader charge is not an oxidation state: in a salt it's usually smaller, and in an alloy it also counts how the atoms share the space.", "Our own script averages the atoms' charges, and gives any maximum of the density on a bond between two like atoms of a non-metal or metalloid to those atoms.", "The remaining notes are on the crystal's structure and ground state.", "The gap in r²SCAN+rVV10 is typically 20 to 30% too narrow, by our tests."], "structure": {"cell": {"a": 7.829, "b": 11.825, "c": 7.798}, "sites": [["Sr", "4a", 0, 0, 0], ["In", "4c", 0, 0.3578, 0.25], ["Al", "4c", 0, 0.6383, 0.25], ["S", "8f", 0, 0.2486, 0.518], ["S", "8g", 0.2196, 0.5122, 0.25]], "relaxed_in": "r²SCAN+rVV10", "starting_structure": "a calculated one from the Alexandria database"}, "values": {"mean_charges_e": {"Sr": 1.55, "In": 1.39, "Al": 2.35, "S": -1.32}, "charges_of_unlike_sites_e": {"S1": -1.29, "S2": -1.36}, "mean_basin_volumes_Å3": {"Sr": 18.7, "In": 19.3, "Al": 5.3, "S": 34.3}}, "ground_state": {"method": "r²SCAN+rVV10", "program": "our DFT code", "energy_above_hull_meV_per_atom": 97, "magnetic_order": "none"}, "run_times": {"this_property": ["Our DFT code, r²SCAN+rVV10 single point with Bader charges (14 atoms, 128 k-points): 11 s on 16 vCPUs (AMD EPYC)."]}}